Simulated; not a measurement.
{"formula": "Cr2S3", "space_group": "P-31c", "property": "surface energy and band edges", "of": {"face": "(0 0 0 1)", "termination": "half a plane of Cr, with Cr at 0.10 Å and 3 S at 1.35 Å beneath it as cut"}, "method": {"name": "r²SCAN on a slab, with HSE06 for the band edges that are marked so", "program": "dft"}, "notes": ["The cut leaves half of one plane on each side, and a face that ends in a whole plane can have very different values.", "The cut breaks 29.3 Cr–S (2.41 Å) and 6.5 Cr–Cr (2.89 Å) bonds per nm², for the two new faces together.", "The slab is bare and stoichiometric. A learned potential (PET-OMat) chose its cut and starting positions, from which r²SCAN relaxed it, with its middle held.", "The remaining notes are on the crystal's structure and ground state.", "r²SCAN can choose the wrong magnetic order, or give one to a crystal that really has none."], "caution": "Some of these results are doubtful; see the notes after them.", "structure": {"cell": {"a": 5.953, "c": 11.265}, "sites": [["Cr", "2b", 0, 0, 0], ["Cr", "2c", "1/3", "2/3", 0.25], ["Cr", "4f", "1/3", "2/3", 0.5127], ["S", "12i", 0.0158, 0.343, 0.1193]], "relaxed_in": "r²SCAN", "starting_structure": "a calculated one from the Materials Project", "slab": {"atoms": 80, "thickness_A": 22.5, "surface_cell": {"a": 5.95, "b": 10.31, "gamma": 90.0}}}, "values": {"surface_energy_J_per_m2": null, "ionisation_energy_eV": null, "electron_affinity_eV": null}, "ground_state": {"method": "r²SCAN", "program": "dft", "energy_above_hull_meV_per_atom": 0, "magnetic_order": "ferrimagnetic", "kind_of_order_is_decided_in_this_method": false}, "notes_on_the_results": {"notes": ["The slab, or the cell that it's set against, may not have kept the crystal's state of spins and orbitals, since the slab has under a quarter of that cell's gap. So its figures are unreliable, and none is given as a value.", "The remaining notes are on the crystal's structure and ground state.", "The magnetic order is undecided, since the lowest states are too close to rank with confidence.", "In its magnetic order, a distortion shifts atoms by up to 0.04 Å, which is averaged out in the structure that is given.", "Without a U, the gap in r²SCAN of a compound with moments on an open d shell can be several times too narrow."], "on_the_method": {"known_error": "None applies, since it gives no value."}}, "run_times": {"this_property": ["The learned potential PET-OMat, first guess at the structure, which DFT may not use (20 atoms): 9 s on 4 vCPUs (AMD EPYC).", "The learned potential PET-OMat, screening and relaxations of candidate slabs, 4 runs: from 73 s (at most 96 atoms, 1 face) to 12 min (at most 200 atoms, 4 faces) on 16 vCPUs (AMD EPYC), summing to 18 min.", "r²SCAN relaxation in a fixed cell, 9 runs (spin-polarised, cell with vacuum): from 83 s (60 atoms, 8 k-points, 6 steps) to 12 min (180 atoms, 6 k-points, 5 steps) on 16 vCPUs, summing to 39 min.", "r²SCAN single point, 22 runs (spin-polarised): from 8 s (20 atoms, 75 k-points) to 20 min (80 atoms, 60 k-points, cell with vacuum) on 16 vCPUs (Intel Xeon), summing to 73 min.", "r²SCAN single point with band energies, 5 runs (spin-polarised): from 9 s (20 atoms, 75 k-points, bands at 1 k-point) to 23 min (180 atoms, 6 k-points, bands at 14 k-points, cell with vacuum) on 16 vCPUs, summing to 40 min.", "r²SCAN single point with band energies (20 atoms, 32 k-points, bands at 1 k-point, spin-polarised): 28 s on 4 vCPUs (Intel Xeon).", "HSE06 single point with band energies (20 atoms, 32 k-points, bands at 2 k-points, spin-polarised): 66 s on 16 vCPUs (AMD EPYC).", "HSE06 single point, 4 runs (spin-polarised, cell with vacuum): from 4.5 min (40 atoms, 6 k-points) to 18 min (120 atoms, 2 k-points) on 16 vCPUs (Intel Xeon), summing to 40 min.", "Together these used 57 vCPU-hours.", "These runs were for 5 cuts of its faces together."]}}